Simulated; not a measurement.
{"formula": "Ag4AsSe5", "space_group": "I4", "property": "plasma frequency and Fermi velocity", "method": {"name": "r²SCAN", "program": "The DFT code and BoltzTraP2 26.3.1", "known_error": "In our tests on 28 metals, its plasma frequencies missed the measured ones by 13% in the median and were mostly too high, most of all in the magnets Fe and FeSn, at 1.7 and 2.6 times the measured."}, "notes": ["BoltzTraP2 interpolated the bands from 1155 irreducible k-points. The sums over the Fermi surface are at 300 K, without spin–orbit coupling. The plasma frequency is Drude's, unscreened. All electrons are taken to have one mean free path λ, which isn't calculated. Correlations that make electrons heavier are left out."], "structure": {"cell": {"a": 8.755, "c": 5.462}, "sites": [["Ag", "8c", 0.1034, 0.2954, 0], ["As", "2a", 0, 0, 0.489], ["Se", "2a", 0, 0, 0.0396], ["Se", "8c", 0.0858, 0.2935, 0.5016]], "relaxed_in": "r²SCAN", "starting_structure": "a calculated one from the Alexandria database"}, "values": {"plasma_frequency_eV": 3.91, "rms_fermi_velocity_1e5_m_per_s": 4.79, "resistivity_times_mean_free_path_1e-16_ohm_m2": 16.4, "lowest_plasma_frequency_eV": 3.5, "highest_plasma_frequency_eV": 4.63, "resistivity_times_mean_free_path_along_best_axis_1e-16_ohm_m2": 12.6, "resistivity_times_mean_free_path_along_worst_axis_1e-16_ohm_m2": 19.3}, "ground_state": {"method": "r²SCAN", "program": "dft", "energy_above_hull_meV_per_atom": 51, "magnetic_order": "none"}, "notes_on_the_results": {"notes": ["The plasma frequency is 3.50 eV in the ab plane and 4.63 along c, with a root mean square of 3.91. On their own k-mesh, these sums have 0.53 states per eV and atom at the Fermi level.", "The resistivity times λ is 19.3 × 10⁻¹⁶ Ω m² in the ab plane and 12.6 along c, with a harmonic mean of 16.4."]}, "run_times": {"this_property": ["r²SCAN single point with band energies (10 atoms, 256 k-points, bands at 56 k-points): 53 s on 4 vCPUs (Intel Xeon).", "r²SCAN single point with band energies, 6 runs (10 atoms, 256 k-points): from 16 s (bands at 168 k-points) to 1.8 min (bands at 1,155 k-points) on 16 vCPUs, summing to 4.3 min.", "BoltzTraP2, band interpolation and Boltzmann transport, 4 runs (10 atoms, 5 bands): from 4 s (56 irreducible k-points) to 12 s (1,155 irreducible k-points) on 4 vCPUs (AMD EPYC), summing to 26 s.", "Together these used 75 vCPU-minutes."]}}